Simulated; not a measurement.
{"formula": "CrV4Se8", "space_group": "F-43m", "property": "band gap", "method": {"name": "HSE06, without phonons or spin–orbit coupling", "program": "dft", "known_error": "In our tests HSE06 and r²SCAN disagreed on which magnets are half-metals, as on Co₂MnSi and Co₂FeSi, and we have no test of one spin's gap against measurement."}, "notes": ["HSE06 exaggerates a metal's splitting of the spins, and can make a half-metal of one that really has no such gap, or no moments.", "The calculation keeps the crystal's symmetry, so it could miss a gap that needs orbitals or charges to order, or atoms to pair.", "The remaining notes are on the crystal's structure and ground state.", "Without a U, r²SCAN can turn an insulating sulfide or selenide with moments into a metal, as r²SCAN did GaV₄S₈ in our tests, though most such metals had no gap in HSE06 either.", "r²SCAN can give a metal moments that are too large, or that the real one lacks, and can choose the wrong order."], "caution": "Some of these results are doubtful; see the notes after them.", "structure": {"cell": {"a": 10.324}, "sites": [["Cr", "4a", 0, 0, 0], ["V", "16e", 0.3898, 0.3898, 0.3898], ["Se", "16e", 0.1361, 0.1361, 0.1361], ["Se", "16e", 0.627, 0.627, 0.627]], "relaxed_in": "r²SCAN", "starting_structure": "a calculated one from the Alexandria database"}, "values": {"band_gap_eV": 0.0, "gap_of_one_spin_eV": 2.1}, "ground_state": {"method": "r²SCAN", "program": "dft", "energy_above_hull_meV_per_atom": 74, "band_gap_eV": 0.0, "magnetic_order": "ferromagnetic"}, "notes_on_the_results": {"notes": ["The bands touch, cross or nearly do, so any gap is under 0.05 eV.", "The band edges aren't followed once the gap has closed, so how far the bands overlap or have crossed is unknown.", "It is a half-metal in HSE06: the minority spin has a gap of 2.10 eV, with the Fermi level about 0.9 eV above the gap's lower edge.", "HSE06's state is the lower of two that were found with the d or f orbitals filled differently, by 23 meV per atom.", "In r²SCAN it is a half-metal too.", "The remaining notes are on the crystal's structure and ground state.", "Another structure of this formula, one from our own calculations in space group C2/m, lies 61 meV per atom below the crystal.", "The Cr and V ions lie on a symmetry axis and, by a rough count from the net moment, may have their d level partly filled, and no run started from a Jahn–Teller distortion that alternates from ion to ion. So r²SCAN could have missed a gap that needs such a distortion, or an order of the orbitals or charges."]}, "run_times": {"this_property": ["HSE06 single point with band energies (13 atoms, 4×4×4 k-mesh, bands at 2 k-points, spin-polarised): 5.4 min on 16 vCPUs (AMD EPYC).", "PBEsol+U single point, 2 runs (13 atoms, 2×2×2 k-mesh, spin-polarised): 8 to 18 s each on 4 vCPUs (AMD EPYC).", "PBEsol+U search for the lowest filling of the orbitals (13 atoms, 2×2×2 k-mesh, spin-polarised, light settings): 4.5 min on 4 vCPUs (AMD EPYC).", "PBEsol+U single point, 5 runs (13 atoms, 2×2×2 k-mesh, spin-polarised): 11 to 16 s each on 4 vCPUs (AMD EPYC), summing to 64 s.", "HSE06 single point with band energies (13 atoms, 4×4×4 k-mesh, bands at 2 k-points, spin-polarised): 2.8 min on 32 vCPUs (AMD EPYC).", "Together these used 3.3 vCPU-hours."]}}